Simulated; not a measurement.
{"formula": "MgZr3Pd12", "space_group": "P4/mmm", "property": "relaxed structure and formation energy", "method": {"name": "r²SCAN", "program": "dft", "known_error": "On alloys and other crystals with few anions or none in our tests, it missed measured formation enthalpies by 0.05 eV per atom and volumes by 1.5% on average. Its competing phases and elements may have used any of our builds. Put on one zero, their energies agreed within 0.13 meV per atom in nine of ten, but about one magnetic run in fifty ended in another state."}, "notes": ["A learned potential took the relaxation's first steps, and DFT finished it. No distortion of lower symmetry was looked for, except any that an order of spins or orbitals brings, so the crystal may be unstable against one.", "The hull is built from a list of measured and predicted phases of these elements, in the same method. Most of those were relaxed by a learned potential and then loosely by DFT, which in a few left the potential's cell as it was.", "In our tests the cohesive energies of 22 transition metals missed by 0.4 eV per atom on average, and a compound carries its elements' errors in proportion.", "The states at the Fermi level are averaged over about 0.1 eV.", "A label such as Zr1 counts that element's sites, in the structure's order.", "The formation energy is relative to hcp Mg, ω-Zr (lower in r²SCAN than its usual form) and fcc Pd (ferromagnetic in r²SCAN, unlike the real metal; the moments lower that metal by about 10 meV per Pd atom).", "Our list of phases has no other structure of this formula, so none was compared."], "values": {"formation_energy_eV_per_atom": -0.777, "energy_above_hull_meV_per_atom": 0, "cohesive_energy_eV_per_atom": 5.03, "band_gap_eV": 0.0, "states_at_fermi_level_per_eV_per_atom": 0.27, "unenhanced_sommerfeld_coefficient_mJ_per_K2_per_mol_of_atoms": 0.63, "density_g_per_cm3": 10.33, "volume_Å3_per_atom": 15.82, "magnetic_order": "none", "dimensions_of_bonding": 3, "is_polar": false, "nearest_neighbours_Å": {"Zr–Pd": 2.74, "Pd–Pd": 2.81, "Mg–Pd": 2.82}, "neighbours": {"Mg": "12 Pd at 2.82 Å [cuboctahedron]", "Zr1 and Zr2": "12 Pd at 2.74 to 2.89 Å [cuboctahedron]", "Pd1": "8 Pd at 2.82 Å and 4 Mg at 2.82 Å [cuboctahedron]", "Pd2, Pd3 and Pd5": "8 Pd at 2.81 to 2.82 Å and 4 Zr at 2.81 to 2.89 Å [cuboctahedron]", "Pd4": "2 Zr at 2.74 Å, 2 Mg at 2.82 Å and 8 Pd at 2.82 Å [cuboctahedron]"}, "shortest_distances_of_other_pairs_Å": {"Mg–Zr": 3.87, "Mg–Mg": 3.99, "Zr–Zr": 3.99}, "lowest_mixture_of_other_formulas": [{"formula": "MgZr2Pd9", "space_group": "P4/mmm", "share_of_atoms": 0.75, "formation_energy_eV_per_atom": -0.747, "structure_is_from": "Alexandria"}, {"formula": "ZrPd3", "space_group": "P6_3/mmc", "share_of_atoms": 0.25, "formation_energy_eV_per_atom": -0.847, "structure_is_from": "the Materials Project"}], "energy_above_that_mixture_meV_per_atom": -5}, "structure": {"cell": {"a": 3.99, "c": 15.9}, "sites": [["Mg", "1a", 0, 0, 0], ["Zr", "1b", 0, 0, 0.5], ["Zr", "2g", 0, 0, 0.2433], ["Pd", "1c", 0.5, 0.5, 0], ["Pd", "1d", 0.5, 0.5, 0.5], ["Pd", "2h", 0.5, 0.5, 0.2505], ["Pd", "4i", 0, 0.5, 0.125], ["Pd", "4i", 0, 0.5, 0.3752]], "relaxed_in": "r²SCAN", "before_relaxation": {"source": "a calculated one from the Alexandria database", "space_group": "P4/mmm", "cell": {"a": 4.031, "c": 15.991}, "sites": [["Mg", "1a", 0, 0, 0], ["Zr", "1b", 0, 0, 0.5], ["Zr", "2g", 0, 0, 0.2435], ["Pd", "1c", 0.5, 0.5, 0], ["Pd", "1d", 0.5, 0.5, 0.5], ["Pd", "2h", 0.5, 0.5, 0.2503], ["Pd", "4i", 0, 0.5, 0.1245], ["Pd", "4i", 0, 0.5, 0.3749]]}}, "notes_on_the_results": {"notes": ["The relaxed crystal is itself among the listed phases, one from Alexandria.", "No lower state came from starting with parallel spins."]}, "run_times": {"relaxation_and_ground_state": ["The learned potential PET-MAD, first guess at the structure, which DFT may not use (16 atoms): 8 s on 4 vCPUs (Intel Xeon).", "r²SCAN single point, 5 runs (16 atoms): from 13 s (243 k-points, light settings) to 49 s (864 k-points) on 4 vCPUs (Intel Xeon), summing to 2.2 min.", "r²SCAN relaxation (16 atoms, 196 k-points, 5 steps): 44 s on 4 vCPUs (Intel Xeon Platinum 8375C).", "r²SCAN single point with band energies (16 atoms, 196 k-points, bands at 111 k-points): 11 s on 16 vCPUs (AMD EPYC).", "Together these used 15 vCPU-minutes."]}}